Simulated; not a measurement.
{"formula": "K2HfBr6", "space_group": "P2_1/c", "property": "Bader charges", "method": {"name": "r²SCAN+rVV10, with Bader's analysis of the density", "program": "our DFT code", "known_error": "In our tests on over 100 crystals, our DFT code's and VASP's mean charges of an element differed by 0.01 e in the median, and by about 0.3 e at most, in perchlorates, where our DFT code's match a calculation with all the electrons."}, "notes": ["A Bader charge is not an oxidation state: in a salt it's usually smaller, and in an alloy it also counts how the atoms share the space.", "Our own script averages the atoms' charges, and gives any maximum of the density on a bond between two like atoms of a non-metal or metalloid to those atoms.", "The values leave out spin–orbit coupling.", "The remaining notes are on the crystal's structure and ground state.", "The gap of a halide in r²SCAN+rVV10 is typically 25 to 35% too narrow, by our tests.", "With spin–orbit coupling a gap in r²SCAN+rVV10 is usually too narrow, so it needn't be nearer the real one than the gap without."], "structure": {"cell": {"a": 7.289, "b": 7.616, "c": 12.62, "beta": 124.66}, "sites": [["K", "4e", 0.2724, 0.0694, 0.7505], ["Hf", "2a", 0, 0, 0], ["Br", "4e", 0.1728, 0.0068, 0.2462], ["Br", "4e", 0.2257, 0.7138, 0.0335], ["Br", "4e", 0.3299, 0.1927, 0.0381]], "relaxed_in": "r²SCAN+rVV10", "starting_structure": "a calculated one from the Alexandria database"}, "values": {"mean_charges_e": {"K": 0.86, "Hf": 2.33, "Br": -0.68}, "mean_basin_volumes_Å3": {"K": 21.9, "Hf": 12.4, "Br": 38.6}}, "ground_state": {"method": "r²SCAN+rVV10", "program": "our DFT code", "energy_above_hull_meV_per_atom": 0, "magnetic_order": "none"}, "notes_on_the_results": {"notes": ["The remaining notes are on the crystal's structure and ground state.", "An estimate puts this formula's other structure higher. It rests on a stored DFT result in our DFT code's r²SCAN, shifted by a fit to the scale of our DFT code's r²SCAN+rVV10. Only the shift depends on a structure that a learned potential relaxed."]}, "run_times": {"this_property": ["Our DFT code, r²SCAN+rVV10 single point with Bader charges (18 atoms, 72 k-points): 19 s on 16 vCPUs (AMD EPYC)."]}}